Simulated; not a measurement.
{"formula": "W17O47", "space_group": "P2/m", "property": "magnetic ground state among collinear orders", "method": {"name": "r²SCAN", "program": "dft", "known_error": "On oxides and halides that come out as metals without a U in our tests, it told rightly whether a magnet has a net moment or is an antiferromagnet in 25 of 44, and gave moments to 32 of 38 that have no magnetic order. Its competing phases and elements may have used any of our builds. Put on one zero, their energies agreed within 0.13 meV per atom in nine of ten, but about one magnetic run in fifty ended in another state."}, "notes": ["The values leave out spin–orbit coupling."], "caution": "Some of these results are doubtful; see the notes after them.", "structure": {"cell": {"a": 12.332, "b": 3.787, "c": 18.867, "beta": 102.6}, "sites": [["W", "1a", 0, 0, 0], ["W", "2m", 0.0021, 0, 0.1938], ["W", "2m", 0.0788, 0, 0.6238], ["W", "2m", 0.2171, 0, 0.4663], ["W", "2m", 0.2586, 0, 0.785], ["W", "2m", 0.2816, 0, 0.9601], ["W", "2m", 0.3044, 0, 0.2903], ["W", "2m", 0.3911, 0, 0.6497], ["W", "2m", 0.4688, 0, 0.1448], ["O", "1b", 0, 0.5, 0], ["O", "2m", 0.0321, 0, 0.1028], ["O", "2m", 0.0717, 0, 0.3996], ["O", "2m", 0.0922, 0, 0.7337], ["O", "2m", 0.1212, 0, 0.5386], ["O", "2m", 0.1444, 0, 0.2457], ["O", "2m", 0.1581, 0, 0.9992], ["O", "2m", 0.1706, 0, 0.8612], ["O", "2m", 0.2434, 0, 0.6768], ["O", "2m", 0.2782, 0, 0.3841], ["O", "2m", 0.3384, 0, 0.5501], ["O", "2m", 0.3602, 0, 0.1945], ["O", "2m", 0.3715, 0, 0.8822], ["O", "2m", 0.3934, 0, 0.045], ["O", "2m", 0.4121, 0, 0.7638], ["O", "2m", 0.4583, 0, 0.3355], ["O", "2n", 0.0051, 0.5, 0.8053], ["O", "2n", 0.083, 0.5, 0.6294], ["O", "2n", 0.2176, 0.5, 0.4677], ["O", "2n", 0.2583, 0.5, 0.7843], ["O", "2n", 0.2852, 0.5, 0.9574], ["O", "2n", 0.3032, 0.5, 0.2855], ["O", "2n", 0.3877, 0.5, 0.6523], ["O", "2n", 0.4764, 0.5, 0.1422]], "relaxed_in": "r²SCAN", "starting_structure": "a calculated one from the Materials Project"}, "values": {"magnetic_order": "none", "kind_of_order_is_decided_in_this_method": false, "net_moment_μB_per_formula_unit": 0.0, "list_of_orders": [{"order": "spins opposed in none of the W1–W1 pairs at 3.79 Å, none of the W1–W7 pairs at 7.02 Å and all of the W7–W7 pairs at 8.35 Å (0.2 μB on W)", "energy_meV_per_magnetic_atom": -8.1}, {"order": "parallel spins", "energy_meV_per_magnetic_atom": 0}, {"order": "parallel spins on W1 with the smaller W1 and W7 opposed (0.2 μB on only 1/6 of the W)", "energy_meV_per_magnetic_atom": 3.6}]}, "ground_state": {"method": "r²SCAN", "program": "dft", "energy_above_hull_meV_per_atom": 0}, "notes_on_the_results": {"notes": ["By their coarse meshes of k-points, the list's energies can be several meV off.", "In r²SCAN+U the crystal comes out ferrimagnetic instead.", "The magnetic order is undecided, since the lowest states are too close to rank with confidence. One of them has a net moment of 1.1 μB per formula unit, and the values are for another.", "No state is clearly lower than this one, of those found from 14 collinear starts. The list's distances and energies, per magnetic atom, are from rougher runs with fewer k-points, on the structure relaxed from parallel spins. With the two compared states relaxed and with the full k-points, this state lies 2.1 meV per magnetic atom below parallel spins. The list leaves out further states, from +3.7 up. The atoms that count as magnetic here are 18% of the W.", "The ground state's Fermi level lies about 1.0 eV above a gap of about 1.5 eV, with 8 electrons between them for every 64 atoms."]}}